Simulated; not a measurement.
{"formula": "TmTe", "space_group": "Fm-3m", "property": "the optical frequencies, with the atoms that move in each", "method": {"name": "lattice dynamics at Γ, starting from the crystal as relaxed in revPBE", "program": "our DFT code", "run_in": "revPBE", "as_run": ["Our DFT code calculated the vibrations at Γ by perturbation theory in revPBE, for the relaxed crystal, in its magnetic order."], "in_general": "The harmonic frequencies at the zone centre of the primitive cell are calculated in the ground state's own method and magnetic order, for a metal or an insulator. They leave out the longitudinal shift, anharmonicity and the rest of the zone, so they can't show that a crystal is stable. Against 15 or more crystals' measurements, r²SCAN's and HSE06's highest frequency was typically 2 or 3% off, more if soft. Our DFT code gives the force constants, or VASP the forces on displaced atoms, from which our own scripts take them. The scripts impose the crystal's symmetry and the acoustic sum rule, and find the modes.", "caveats": ["The ground state's runs didn't search the filling of the open d or f shell, so a state of lower energy, perhaps with a gap, may have been missed.", "Its ground states have the 4f electrons of Tm in the valence, without multiplets, so a moment is a spin moment alone. The real Tm²⁺ ion also has a larger orbital moment."]}, "notes": ["Our DFT code calculated the vibrations at Γ by perturbation theory in revPBE, for the relaxed crystal, in its magnetic order."], "structure": {"cell": {"a": 6.369}, "sites": [["Tm", "4a", 0, 0, 0], ["Te", "4b", 0.5, 0.5, 0.5]], "relaxed_in": "revPBE", "starting_structure": "a measured one from the Crystallography Open Database"}, "values": {"lowest_optical_vibration_at_Γ_in_cm⁻¹": 111, "highest_vibration_at_Γ_without_the_longitudinal_shift_in_cm⁻¹": 111}, "notes_on_the_results": {"notes": ["Optical vibrations at Γ in cm⁻¹: 111 (×3). Its kinetic energy is 57% Te and 43% Tm.", "Each element's frequency in cm⁻¹, if one of its atoms moved in every primitive cell, all in step, with the other atoms held, as a root mean square over sites and directions: Tm 73 and Te 84. The root mean square of all the frequencies at Γ, with the three acoustic ones as zero, is 78 cm⁻¹."]}, "run_times": {"this_calculation": ["Our DFT code, revPBE DFPT Γ-point phonons with their ground state (2 atoms, 15×15×15 k-mesh, spin-polarised): 2.3 min on 16 vCPUs (Intel Xeon)."]}}